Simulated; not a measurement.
{"formula": "Ba6Bi3O2", "space_group": "I4/mmm", "property": "electron–phonon coupling and superconductivity", "method": {"name": "An attempt at harmonic phonons and their coupling to the electrons by linear response in PBEsol, with spin–orbit coupling", "program": "dft", "known_error": "In our tests on 11 heavy superconductors it gave 0.4 to 3.4 times the measured transition temperatures, and typically 0.8 times."}, "notes": ["The second relaxation and the linear response have no dispersion forces.", "The second relaxation has no spin–orbit coupling.", "It's in PBEsol since we don't run r²SCAN's linear response with spin–orbit coupling."], "caution": "The crystal's structure or ground state is in some doubt; see the notes after the results.", "values": {"electron_phonon_coupling_lambda": null, "superconducting_temperature_K": null}, "structure": {"cell": {"a": 5.301, "c": 28.404}, "sites": [["Ba", "4e", 0, 0, 0.3052], ["Ba", "8g", 0, 0.5, 0.0857], ["Bi", "2a", 0, 0, 0], ["Bi", "4e", 0, 0, 0.1753], ["O", "4e", 0, 0, 0.3944]], "relaxed_in": "r²SCAN+rVV10", "starting_structure": "a calculated one from the Alexandria database"}, "ground_state": {"method": "r²SCAN+rVV10", "program": "dft", "energy_above_hull_meV_per_atom": 64, "magnetic_order": "none"}, "notes_on_the_results": {"notes": ["No value is given. Its phonons are real at the calculated wavevectors but come out imaginary between them, as they do in a crystal that is nearly unstable, or on a mesh that is too coarse. One such is 1.2i meV, which may be a real instability or the interpolation's fault. There were 2 runs, in which the phonons' mesh, the k-points and the Fermi surface's mesh stood for supercells of the following widths. At 16, 32 and 95 Å, some phonons came out imaginary between the calculated wavevectors. At 23, 47 and 93 Å, the same happened. No larger mesh was tried, by our limits on a calculation's memory and time. For the linear response, the crystal was first relaxed again in PBEsol, where its volume is 2.3% smaller.", "The remaining notes are on the crystal's structure and ground state.", "Spin–orbit coupling takes the ground state's density of states at the Fermi level from 0.54 to 0.36 per eV per atom. So large a change may come from a sharp peak, and is then unreliable."]}, "run_times": {"this_property": ["PBEsol single point (11 atoms, 25 k-points): 7 s on 4 vCPUs (AMD EPYC).", "PBEsol relaxation (11 atoms, 100 k-points, 5 steps): 22 s on 4 vCPUs (AMD EPYC).", "PBEsol relaxation (11 atoms, 256 k-points, 4 steps): 9 s on 16 vCPUs (AMD EPYC).", "PBEsol+SOC DFPT electron–phonon coupling with its ground state, Boltzmann resistivity and Eliashberg equations, completed despite an imaginary phonon, 2 runs (11 atoms): 88 min (72 k-points, 9-point q-mesh, 1,944-point fine k- and q-mesh) and 6.0 h (200 k-points, 25-point q-mesh, 1,600-point fine k- and q-mesh) on 60 vCPUs.", "Together these used 448 vCPU-hours."]}}